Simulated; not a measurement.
{"material": "amorphous Ti₄₇Zr₂₇Ni₂₆", "nominal_atomic_percent": {"Ni": 26.0, "Ti": 47.0, "Zr": 27.0}, "how_its_cells_were_made": "The learned potential PET-MAD-S 1.6 cooled 6 melts of about 100 atoms (starting temperature 1600 to 1900 K) at 13 to 15 K/ps, with its pressure corrected to DFT's, to 45% of their starting temperature, and then to 300 K in a few ps. VASP, in r²SCAN at one k-point, without spin, then relaxed each glass's atoms and volume at 0 K. So fast a quench leaves more disorder than a real glass has, and the composition may really crystallise or unmix.", "cell": "Number 1 of 6. One cell's values scatter about the glass's.", "atoms_in_the_cell": {"Ni": 26, "Ti": 47, "Zr": 27}, "structure": {"method": "A learned potential's quench, relaxed in r²SCAN by VASP.", "cubic_cell_side_angstrom": 11.922, "positions_angstrom": {"Ni": [[3.9, 10.66, 3.46], [11.57, 10.86, 9.9], [1.87, 0.41, 6.59], [10.17, 1.5, 0.41], [8.84, 11.39, 3.89], [1.48, 9.83, 11.47], [6.07, 0.35, 9.62], [3.33, 10.35, 7.11], [7.29, 9.94, 9.59], [4.55, 10.3, 9.87], [10.8, 3.2, 5.83], [6.25, 1.95, 0.18], [8.19, 3.39, 5.58], [5.37, 2.75, 9.84], [3.09, 7.7, 5.87], [6.21, 6.33, 8.75], [1.0, 5.78, 10.55], [11.26, 6.64, 8.38], [1.3, 0.83, 9.03], [2.46, 5.67, 2.8], [7.08, 11.21, 5.74], [9.37, 4.15, 10.05], [3.0, 2.46, 5.18], [11.34, 1.42, 7.48], [9.55, 5.08, 7.0], [11.71, 3.64, 11.49]], "Ti": [[5.47, 3.63, 5.43], [5.37, 6.17, 3.81], [7.1, 1.46, 4.36], [2.29, 0.73, 3.13], [11.67, 10.99, 7.42], [7.5, 5.86, 5.74], [2.0, 5.78, 8.31], [9.04, 10.03, 6.28], [8.47, 9.79, 1.75], [9.85, 7.5, 6.33], [10.5, 11.69, 2.21], [0.07, 2.27, 1.74], [0.94, 10.22, 2.39], [7.94, 1.0, 1.6], [3.9, 3.71, 3.19], [8.03, 8.4, 4.19], [11.64, 5.15, 1.82], [11.47, 4.33, 8.99], [10.93, 1.58, 9.91], [4.59, 6.42, 1.08], [0.01, 5.43, 6.23], [2.74, 5.35, 5.46], [2.22, 5.05, 0.52], [4.15, 5.7, 10.27], [5.03, 6.18, 6.66], [2.62, 2.38, 1.16], [2.13, 10.3, 5.06], [0.6, 8.09, 9.82], [7.2, 8.26, 7.65], [8.67, 8.27, 11.5], [6.38, 10.91, 3.25], [9.42, 0.77, 5.88], [5.06, 1.28, 2.29], [11.01, 9.54, 0.2], [9.33, 2.77, 7.78], [7.03, 4.27, 8.08], [0.6, 6.91, 3.94], [2.14, 10.51, 9.27], [10.64, 6.33, 11.28], [5.79, 10.74, 7.75], [5.91, 8.57, 2.11], [3.7, 0.81, 8.21], [3.15, 8.07, 11.07], [9.29, 11.32, 11.33], [4.63, 3.69, 0.41], [10.28, 7.61, 1.98], [8.81, 6.3, 9.03]], "Zr": [[6.86, 3.78, 2.66], [4.5, 0.44, 5.4], [7.71, 6.46, 1.8], [0.83, 0.3, 11.86], [4.17, 3.82, 7.96], [1.1, 7.59, 1.03], [3.2, 8.07, 3.3], [6.93, 4.84, 11.05], [8.88, 11.75, 8.48], [3.91, 0.76, 11.1], [5.27, 9.05, 5.4], [9.31, 3.86, 0.75], [2.11, 3.1, 10.21], [9.81, 2.55, 3.53], [0.92, 3.68, 3.98], [9.89, 9.02, 9.07], [3.55, 10.35, 1.07], [6.39, 10.98, 11.92], [6.64, 1.61, 7.31], [0.02, 0.47, 4.75], [6.01, 7.97, 10.81], [1.38, 2.98, 7.01], [9.76, 5.58, 4.1], [3.99, 8.16, 8.36], [7.95, 1.98, 10.3], [0.85, 8.29, 6.82], [10.93, 9.4, 4.24]]}}, "density": {"method": "The volume that VASP's r²SCAN gave after the learned potential's quench.", "known_error": "Against 31 measured amorphous metals it was 3% high on average, and its root-mean-square error in a change was 9%.", "g_per_cm3": 6.11}, "resistivity": {"method": "Calculated by the Kubo–Greenwood formula, in r²SCAN without spin, by our plane-wave PAW DFT code, at 500 eV on a shifted 3×3×3 mesh. The formula's delta function is broadened to a half-width of 0.1 eV at 1/e of its height. The conductivity is averaged over the axes. The structure is VASP's relaxed one, with no thermal motion, so the temperature enters only by the Fermi function. Spin–orbit coupling, localisation beyond the cell, and a real sample's impurities, voids and surfaces are left out.", "known_error": "It narrowly missed our bar on 93 measured amorphous metals with under 40% of Mn, Fe and Co. It was about 10% low on average, and the root-mean-square error of the logarithm was 26% (32% among films), against 53% for one constant. By a split made afterwards, the 71 that are based on transition metals give 21% against 28%, with 83% of clearly different pairs in the right order, where our bar is 85%. All ten that measure over 300 µΩ cm came out at 0.4 to 0.7 of that. Only one of the 93 held nitrogen, and none was a boride or phosphide of an early transition metal.", "cautions": ["Some of these results are doubtful; see the notes after them."], "at_300_k_microohm_cm": 183.0, "at_other_broadenings_microohm_cm": {"0.05 eV": 180.0, "0.2 eV": 174.0, "0.4 eV": 164.0}, "notes_on_the_results": {"cautions": ["In this cell, the program found no broadening at which the conductivity is level at 300 K.", "Among the checked alloys that were calculated at 100 to 200 µΩ cm, one constant did as well as this method (22%), so a small difference from another such alloy may not be real."]}}, "density_of_states": {"method": "Our sums over the same levels, in r²SCAN without spin, by our plane-wave PAW DFT code, each broadened by exp(−x²/s²) with s = 0.15 eV, and counting both spins.", "known_error": "It wasn't checked against measurements. A measured Sommerfeld coefficient is larger than the bare one, by the electrons' coupling to vibrations and spins.", "at_the_fermi_level_per_ev_and_atom": 1.1}, "run_times": ["r²SCAN ground state and Kubo–Greenwood sums in our DFT code (100 atoms): 350 s on 16 vCPUs (AMD EPYC)."]}